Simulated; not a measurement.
{"formula": "Ca6Bi3O", "space_group": "Cmc2_1", "property": "relaxed structure and formation energy", "method": {"name": "r²SCAN+rVV10", "program": "our DFT code"}, "notes": ["A learned potential took the relaxation's first steps, and DFT finished it. No distortion of lower symmetry was looked for, except any that an order of spins or orbitals brings, so the crystal may be unstable against one.", "The hull is built from a list of measured and predicted phases of these elements, in the same method. Most of those were relaxed by a learned potential and then loosely by DFT, which in a few left the potential's cell as it was.", "Without spin–orbit coupling, which lowers free atoms of Tl, Pb, Bi and Po, the cohesive energy is too high.", "The states at the Fermi level are averaged over about 0.1 eV.", "A label such as Ca1 counts that element's sites, in the structure's order.", "The formation energy is relative to fcc Ca, rhombohedral Bi and O₂ molecules.", "Our list of phases has no other structure of this formula, so none was compared."], "caution": "Some of these results are doubtful; see the notes after them.", "values": {"formation_energy_eV_per_atom": -1.351, "energy_above_hull_meV_per_atom": 160, "cohesive_energy_eV_per_atom": 3.73, "band_gap_eV": 0.0, "states_at_fermi_level_per_eV_per_atom": 0.31, "unenhanced_sommerfeld_coefficient_mJ_per_K2_per_mol_of_atoms": 0.74, "density_g_per_cm3": 4.45, "volume_Å3_per_atom": 32.99, "magnetic_order": "ferromagnetic", "kind_of_order_is_decided_in_this_method": false, "net_moment_μB_per_formula_unit": 0.57, "formation_energy_with_spin_orbit_eV_per_atom": -1.335, "band_gap_with_spin_orbit_eV": 0.0, "states_at_fermi_level_with_spin_orbit_per_eV_per_atom": 0.32, "dimensions_of_bonding": 3, "is_polar": true, "nearest_neighbours_Å": {"Ca–O": 2.23, "Ca–Bi": 3.11}, "neighbours": {"Ca1": "1 O at 2.23 Å and 4 Bi (2 at 3.37 and 2 at 3.42 Å)", "Ca2": "1 O at 2.23 Å and 3 Bi at 3.24 Å [CaOBi₃, with angles of 84, 92, 115 and 142°]", "Ca3": "1 O at 2.25 Å, 3 Bi (1 at 3.19, 1 at 3.25 and 1 at 3.28 Å) and 4 Ca at 3.48 to 3.93 Å", "Ca4": "4 Bi at 3.11 to 3.22 Å and 4 Ca (2 at 3.66, 1 at 3.80 and 1 at 3.93 Å)", "Bi1": "7 Ca at 3.16 to 3.24 Å", "Bi2": "7 Ca at 3.11 to 3.42 Å", "O": "4 Ca (2 at 2.23 and 2 at 2.25 Å) [OCa₄ tetrahedron, angles 102 to 124°]"}, "lowest_mixture_of_other_formulas": [{"formula": "Ca4Bi2O", "space_group": "I4/mmm", "share_of_atoms": 0.7, "formation_energy_eV_per_atom": -1.757, "structure_is_from": "the Materials Project"}, {"formula": "Ca2Bi", "space_group": "I4/mmm", "share_of_atoms": 0.3, "formation_energy_eV_per_atom": -0.938, "structure_is_from": "the Materials Project"}], "energy_above_that_mixture_meV_per_atom": 160}, "structure": {"cell": {"a": 12.204, "b": 14.95, "c": 7.232}, "sites": [["Ca", "4a", 0, 0.0524, 0], ["Ca", "4a", 0, 0.2179, 0.4236], ["Ca", "8b", 0.1427, 0.2579, 0.9844], ["Ca", "8b", 0.1555, 0.4807, 0.4339], ["Bi", "4a", 0, 0.3813, 0.7172], ["Bi", "8b", 0.1782, 0.1064, 0.6616], ["O", "4a", 0, 0.1895, 0.1203]], "relaxed_in": "r²SCAN+rVV10", "before_relaxation": {"source": "a calculated one from the Alexandria database", "space_group": "Cmc2_1", "cell": {"a": 12.209, "b": 15.234, "c": 7.352}, "sites": [["Ca", "4a", 0, 0.0563, 0], ["Ca", "4a", 0, 0.2178, 0.4098], ["Ca", "8b", 0.1452, 0.2581, 0.9696], ["Ca", "8b", 0.1605, 0.4829, 0.4257], ["Bi", "4a", 0, 0.383, 0.7017], ["Bi", "8b", 0.1764, 0.1077, 0.6543], ["O", "4a", 0, 0.1954, 0.1091]]}}, "notes_on_the_results": {"notes": ["The values with spin–orbit coupling rest on a further run, with no atom moved and the spins started along c. All the others leave it out. In our tests on six compounds, our DFT code and VASP differed by 0.01 eV per atom on average in the coupling's effect on the formation energy. The coupling's change in the states at the Fermi level is only rough, above all near a band's edge, since its tetrahedra aren't corrected for the bands' curvature.", "The magnetic order is undecided, since a rougher run with opposed spins, which are slight within the atomic spheres, ended near or below parallel spins and wasn't followed up. DFT often gives a metal weak moments that the real one lacks, so this one's may not be real."], "on_the_method": {"known_error": "On compounds with a large volume per atom in our tests, it missed measured formation enthalpies by 0.06 eV per atom and volumes by 1.7% on average. Its competing phases and elements may have used any of our builds. Put on one zero, their energies agreed within 0.13 meV per atom in nine of ten, but about one magnetic run in fifty ended in another state."}}, "run_times": {"relaxation_and_ground_state": ["The learned potential PET-MAD, first guess at the structure, which DFT may not use (20 atoms): 12 s on 4 vCPUs (AMD EPYC).", "Our DFT code, r²SCAN+rVV10 single point (20 atoms, 16 k-points, spin-polarised): 55 s on 4 vCPUs (Intel Xeon).", "Our DFT code, r²SCAN+rVV10 single point, 12 runs: from 12 s (20 atoms, 54 k-points, light settings) to 85 s (20 atoms, 54 k-points, spin-polarised, light settings) on 16 vCPUs (AMD EPYC), summing to 7.7 min.", "Our DFT code, r²SCAN+rVV10 relaxation, 2 runs (20 atoms, 54 k-points, 6 steps): 26 s and 73 s (spin-polarised) on 16 vCPUs (AMD EPYC).", "Our DFT code, r²SCAN+rVV10 single point with band energies (20 atoms, 128 k-points, bands at 86 k-points, spin-polarised): 2.0 min on 16 vCPUs (AMD EPYC).", "Our DFT code, r²SCAN+rVV10 single point with density of states (20 atoms, 36 k-points, 288-point k-mesh for the density of states, spin-polarised): 64 s on 16 vCPUs (AMD EPYC).", "Our DFT code, r²SCAN+rVV10+SOC single point with density of states (20 atoms, 36 k-points, 288-point k-mesh for the density of states): 2.4 min on 16 vCPUs (AMD EPYC).", "Together these used 4.0 vCPU-hours."]}}